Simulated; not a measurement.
{"formula": "Cu3Fe4(PO4)6", "space_group": "P-1", "property": "effective masses", "method": {"name": "r²SCAN+U without spin–orbit coupling or phonons, as the bare bands' conductivity masses, averaged over each edge's carriers at 300 K", "program": "The DFT code and BoltzTraP2 26.3.1"}, "notes": ["A carrier's mass is the harmonic mean over directions.", "The distance to the next band is the least at one k-point, among the states within 0.1 eV of the edge.", "The moments are held in their order, which a real crystal may have lost at 300 K. Another order, even of nearly the same energy, can halve or double a heavy mass.", "Values are capped at 50 mₑ. A heavier mass is only rough, and the interpolation's noise can make it far too light.", "These masses can depend strongly on the U, and with the same U two codes differed by a quarter in one of our tests. Real carriers in such a crystal may hop as small polarons, which are left out.", "The remaining notes are on the crystal's structure and ground state.", "r²SCAN+U can choose the wrong magnetic order, or give one to a crystal that really has none."], "caution": "Some of these results are doubtful; see the notes after them.", "structure": {"cell": {"a": 6.269, "b": 7.871, "c": 9.348, "alpha": 105.53, "beta": 106.68, "gamma": 101.16}, "sites": [["Cu", "1a", 0, 0, 0], ["Cu", "2i", 0.2591, 0.7986, 0.265], ["Fe", "2i", 0.0452, 0.7202, 0.5213], ["Fe", "2i", 0.3879, 0.447, 0.118], ["P", "2i", 0.0945, 0.6012, 0.8343], ["P", "2i", 0.2309, 0.1468, 0.7728], ["P", "2i", 0.4067, 0.2289, 0.3782], ["O", "2i", 0.0219, 0.1983, 0.6743], ["O", "2i", 0.0698, 0.5565, 0.6573], ["O", "2i", 0.1223, 0.528, 0.1587], ["O", "2i", 0.1167, 0.7981, 0.9207], ["O", "2i", 0.2042, 0.9461, 0.7013], ["O", "2i", 0.2272, 0.1924, 0.9455], ["O", "2i", 0.2514, 0.2749, 0.4723], ["O", "2i", 0.2961, 0.0356, 0.2503], ["O", "2i", 0.3093, 0.5437, 0.9162], ["O", "2i", 0.3562, 0.7492, 0.4996], ["O", "2i", 0.4403, 0.3626, 0.288], ["O", "2i", 0.4628, 0.2646, 0.7767]], "relaxed_in": "r²SCAN+U (U = 2.5 eV on Fe)", "starting_structure": "a calculated one from the Open Quantum Materials Database"}, "values": {"electron_mass_mₑ": 24, "electron_masses_by_direction_mₑ": {"along b": 8.2, "at 22° from the normal to the ab plane": "over 50", "at 21° from [10−1]": "over 50"}, "electron_density_of_states_mass_mₑ": 10, "effective_density_of_conduction_states_at_300_K_per_cm3": 8.4e+20, "distance_to_the_next_conduction_band_of_its_spin_eV": 0.41, "hole_mass_mₑ": 32, "hole_masses_by_direction_mₑ": {"at 9° from [1−11]": 18, "at 8° from [111]": 35, "at 17° from a": "over 50"}, "hole_density_of_states_mass_mₑ": 9.7, "effective_density_of_valence_states_at_300_K_per_cm3": 7.6e+20, "distance_to_the_next_valence_band_of_its_spin_eV": 0.07}, "ground_state": {"method": "r²SCAN+U", "program": "dft", "energy_above_hull_meV_per_atom": 0, "magnetic_order": "antiferromagnetic"}, "notes_on_the_results": {"notes": ["Electrons: 8.25 mₑ along b, 230 at 22° from the normal to the ab plane and 1400 at 21° from [10−1], with a harmonic mean of 23.8. Their density-of-states mass, with all bands and valleys, is 10.4 mₑ. At the edge's own wavevector, the next band of its spin lies 0.45 eV higher. Among the states within 0.1 eV of the edge, that vertical distance falls to about 0.41 eV.", "Holes: 17.9 mₑ at 9° from [1−11], 34.8 at 8° from [111] and 110 at 17° from a, with a harmonic mean of 32.0. Their density-of-states mass, with all bands and valleys, is 9.73 mₑ. At the edge's own wavevector, the next band of its spin lies 0.15 eV lower. Among the states within 0.1 eV of the edge, that vertical distance falls to about 0.07 eV.", "The gap of these bands, 1.02 eV, is well under HSE06's, 3.53, but HSE06 can overstate the gaps of such compounds, so either may be the nearer.", "The magnetic cell is twice as large as the crystal's primitive cell. That folds the bands, so the next band can be the same one, brought from another wavevector.", "The remaining notes are on the crystal's structure and ground state.", "The crystal has moments on Cu, which has no U, and in our tests on such compounds the gap in r²SCAN+U was typically a third of HSE06's."], "on_the_method": {"known_error": "We have no test on magnets or on bands as narrow as its electrons' and holes', whose masses depend strongly on the functional and the U, and whose real carriers often hop as small polarons."}}, "run_times": {"this_property": ["r²SCAN+U single point with band energies, 6 runs (74 atoms, 60 k-points, spin-polarised): from 2.1 min (bands at 42 k-points) to 6.7 min (bands at 160 k-points) on 16 vCPUs (AMD EPYC), summing to 28 min.", "BoltzTraP2, band interpolation and Boltzmann transport (74 atoms, 16 bands, 82 irreducible k-points): 3 s on 4 vCPUs (Intel Xeon).", "Together these used 7.4 vCPU-hours."]}}